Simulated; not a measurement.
{"material": "Ti on InGaP₂(110)", "family": "semiconductors under one contact", "design": {"semiconductor": "InGaP2", "face": "(110)", "contact": "Ti"}, "name": "Ti on InGaP₂(110)", "semiconductor": "InGaP2", "semiconductor_face": "(110)", "contact": "Ti", "contact_structure": "hcp", "contact_space_group": "P6_3/mmc", "spin": "none, so any magnetic order is left out", "terminating_element": null, "segregated_element": null, "method": "Periodic cells of alternating semiconductor and contact, each with two interfaces and its own orientation of the contact, which takes the strain. The learned potential PET-MAD chose each cell's endings and arrangement. Our DFT code then relaxed all but the semiconductor's middle in r²SCAN (PAW, 480 eV). A barrier joins r²SCAN's Fermi level to the bulk's HSE06 band edges through the electrostatic potential in that middle, with spin–orbit coupling in the valence edge. It and the interface energy are means of the cell's two interfaces. The interface energy is against the bulk semiconductor and the strained contact, whose strain energy is the learned potential's, at the chemical potentials given, which are in the middle of any range that is left free, and against the pure element for any added atoms. That with no reservoir has each cell at the potentials that favour it least, of those that the two crystals allow with the difference between the two mixed elements held as given. A relaxation has settled once its forces are under 0.12 eV/Å and the next step promises under 0.03 eV, or once they are under 0.35 eV/Å and two steps have gained under 0.03 eV.", "check_against_measurements": {"summary": "The calculated electron barriers were compared with 84 published values, for cleanly laid metals and a few silicides on 16 semiconductors, and their difference between two semiconductors under one contact was 0.42 eV off (root mean square), or 0.38 eV without two partly finished cases. Diamond, SiC, GaN and ZnO were then set aside, as their barriers had been 0.6 to 1.2 eV off in separate checks of changing the contact, and on the other eleven it was 0.30 eV off, against 0.58 eV for predicting none, with barriers that were 0.16 eV too low on average, and nearly 0.4 eV on ZnS, ZnTe and CdTe. The difference between two contacts on one III–V crystal was worse than predicting none, and so was that between two nitrides or other such compounds on Si or Ge. On Ge, counting a later comparison, six of the seven contacts that were calculated under 0.35 eV measure 0.49 to 0.60. The ordered alloys, InAs, GaSb, AlSb, AlP, BP, BAs, BeTe, CdSe, the polar faces of CdS, compound contacts on any of these but Si and Ge, hole barriers, interface energies and the effect of changing the face are unchecked.", "properties": {"electron barrier": {"bar": "missed, with an error in a change of 0.42 eV, against a bar of 0.40 and 1.50 for predicting no change, once two partly finished cases are counted", "least_change_taken_as_resolved": "0.45 eV"}}, "failed": {"a barrier's change between two contacts on one III–V crystal": "an error in a change of 0.22 eV, against a bar of 0.40 and 0.17 for predicting no change", "a barrier's change between two nitrides or other such compounds on Si or Ge": "an error in a change of 0.36 eV, against a bar of 0.40 and 0.26 for predicting no change"}}, "notes": ["every interface is clean and at 0 K; the search lets the outer 3 to 4 Å of each crystal mix, which for a reactive metal can take up most or all of the contact, as that may be only 11 Å thick", "the search is short and can miss the lowest arrangement, and the barriers have no image lowering or band bending", "the k-mesh is shifted to leave out the zone's centre, so states at a band's very edge aren't sampled; a negative barrier means that the Fermi level lies in the band, and its size is rough", "VASP supplied the band edges' small steps from the k-mesh to the true extrema, and the spin–orbit shift", "the two mixed elements' chemical potentials differ as the energies of formation of InP and GaP do, or as nearly as the contact allows", "InGaP₂ is an ordered crystal, which stands for the alloy with equal parts"], "caution": "Some of these results are doubtful; see the notes after them.", "electron_barrier_eV": 0.86, "hole_barrier_eV": 0.87, "hse06_band_gap_eV": 1.73, "interface_energy_J_per_m2": null, "interface_energy_with_no_reservoir_J_per_m2": null, "values_are": "means over the cells", "cells_without_a_result": 0, "barrier_standard_error_eV": 0.1, "barrier_standard_error_is": "from the difference between a cell's two interfaces", "chemical_potentials_against_the_elements_eV": {"In": -0.35, "Ga": -0.64, "P": -0.35, "Ti": 0.0}, "cells": [{"contact_face": "(10-10)", "contact_strains_percent": [4.1, 0.8], "area_angstrom2": 114.3, "formula": "Ga35In31P71Ti93", "electron_barrier_eV": 0.94, "hole_barrier_eV": 0.8, "interface_energy_J_per_m2": null, "rough_electron_barriers_at_the_semiconductors_upper_and_lower_faces_from_the_field_in_its_middle_eV": [1.07, 0.8], "depth_of_the_deepest_atom_whose_bonding_differs_from_the_bulks_angstrom": 3.9, "k_mesh": [4, 2, 1], "largest_force_eV_per_angstrom": 0.116, "relaxation_settled": true, "thickest_mixed_layer_angstrom": 5.4, "contact_atoms": 93, "contact_atoms_over_3.6_angstrom_from_the_semiconductors": 29, "structure_from_the_learned_potential": {"lattice_angstrom": [[-8.004, 5.714, 0.0], [-4.002, -11.427, 0.0], [-2.94, -2.636, 40.095]], "species": ["Ti", "Ti", "Ti", "Ga", "Ti", "Ti", "Ti", "Ti", "Ti", "Ti", "Ti", "Ti", "Ti", "Ti", "Ti", "Ti", "P", "Ti", "P", "Ga", "P", "Ti", "Ti", "P", "P", "Ti", "Ti", "Ga", "Ti", "Ti", "Ti", "Ti", "Ti", "P", "Ti", "Ti", "P", "P", "Ga", "In", "In", "Ti", "Ga", "In", "P", "P", "P", "In", "In", "P", "P", "P", "P", "P", "Ga", "Ga", "Ga", "Ga", "Ga", "In", "In", "In", "In", "In", "P", "P", "P", "P", "P", "Ga", "P", "Ga", "P", "Ga", "P", "Ga", "P", "Ga", "P", "P", "In", "P", "In", "P", "In", "P", "In", "P", "In", "Ga", "P", "Ga", "P", "Ga", "P", "Ga", "P", "Ga", "P", "P", "In", "P", "In", "P", "In", "P", "In", "P", "In", "Ga", "P", "Ga", "P", "Ga", "P", "Ga", "P", "Ga", "P", "P", "In", "P", "In", "P", "In", "P", "In", "P", "In", "Ga", "P", "Ga", "P", "Ga", "P", "Ga", "P", "Ga", "P", "P", "P", "P", "In", "In", "In", "In", "P", "In", "P", "Ga", "Ga", "In", "Ti", "Ga", "Ga", "Ti", "Ti", "P", "Ga", "Ti", "P", "P", "Ti", "Ti", "Ti", "Ti", "Ti", "P", "Ti", "Ti", "P", "Ti", "Ti", "Ti", "P", "Ti", "Ti", "P", "P", "Ti", "P", "P", "Ti", "Ti", "Ti", "Ti", "Ti", "Ti", "Ti", "Ti", "Ti", "Ti", "Ti", "Ti", "Ti", "Ti", "Ti", "Ti", "Ti", "Ti", "Ti", "Ti", "Ti", "Ti", "Ti", "Ti", "Ti", "Ti", "Ti", "Ti", "Ti", "Ti", "Ti", "Ti", "Ti", "Ti", "Ti", "Ti", "Ti", "Ti", "Ti", "Ti", "Ti", "Ti", "Ti", "Ti", "Ti", "Ti", "Ti", "Ti"], "cartesian_positions_angstrom": [[-8.731, 0.838, -18.264], [-4.075, -0.911, -18.114], [-10.757, -4.371, -18.017], [-5.25, -3.314, -18.056], [-6.174, -5.896, -17.763], [-3.473, 2.57, -17.764], [-7.519, 4.348, -17.76], [-9.525, -1.753, -17.628], [-6.258, 1.77, -17.378], [-7.89, -3.75, -17.184], [-1.804, 0.44, -17.058], [-9.028, -6.325, -17.002], [-4.537, -8.074, -17.008], [-3.406, -5.305, -17.029], [-1.721, -2.553, -16.954], [-6.538, -1.058, -16.788], [-4.357, 0.657, -16.31], [-8.831, 0.562, -15.763], [-7.508, 2.843, -15.624], [-7.069, -7.325, -15.6], [-10.548, -1.404, -15.453], [-10.301, -4.026, -15.423], [-5.402, -3.742, -15.451], [-2.935, -3.698, -15.133], [-4.666, -9.635, -15.073], [-8.308, 5.116, -15.015], [-3.527, -1.253, -15.039], [-7.835, -4.994, -14.889], [-8.168, -2.07, -14.626], [-6.225, 0.836, -14.526], [-2.969, 1.616, -14.56], [-5.625, 3.941, -14.318], [-4.744, -7.305, -14.287], [-5.776, -1.663, -14.246], [-9.022, 2.657, -13.705], [-2.681, -5.574, -13.475], [-8.274, 0.264, -13.36], [-2.134, -0.349, -13.268], [-6.886, -7.727, -12.925], [-5.701, -4.947, -12.822], [-9.88, -3.54, -12.548], [-4.921, -9.647, -12.519], [-5.672, 2.165, -12.25], [-7.566, 4.723, -12.213], [-3.778, -7.34, -11.986], [-8.778, -6.972, -11.93], [-2.602, -3.683, -11.877], [-4.096, -1.575, -11.918], [-7.553, -1.819, -11.804], [-6.029, -4.622, -10.244], [-1.989, 1.41, -10.205], [-5.969, 1.376, -10.042], [-9.951, -4.293, -10.018], [-2.05, -4.589, -9.977], [-4.039, -5.986, -9.95], [-8.121, -5.768, -9.917], [-7.976, 5.848, -9.875], [-7.88, -0.044, -9.9], [-3.971, 0.073, -9.877], [-5.981, -2.955, -8.13], [-6.008, -8.637, -8.071], [-2.002, -2.87, -8.041], [-6.018, 2.896, -8.006], [-9.959, -2.814, -7.982], [-8.025, 4.433, -7.995], [-4.01, -1.328, -7.982], [-7.991, -7.058, -7.958], [-7.936, -1.317, -7.93], [-4.018, -7.104, -7.908], [-8.004, -5.714, -6.003], [-6.003, 1.308, -6.003], [-8.004, 0.0, -6.003], [-10.005, -4.406, -6.003], [-4.002, -5.714, -6.003], [-2.001, 1.308, -6.003], [-4.002, 0.0, -6.003], [-6.003, -4.406, -6.003], [0.0, 0.0, -6.003], [-2.001, -4.406, -6.003], [-8.004, -7.021, -4.002], [-6.003, 2.857, -4.002], [-8.004, -1.308, -4.002], [-10.005, -2.857, -4.002], [-4.002, -7.021, -4.002], [-6.003, -8.57, -4.002], [-4.002, -1.308, -4.002], [-6.003, -2.857, -4.002], [-8.004, 4.406, -4.002], [-2.001, -2.857, -4.002], [-8.004, -5.714, -2.001], [-6.003, 1.308, -2.001], [-8.004, 0.0, -2.001], [-10.005, -4.406, -2.001], [-4.002, -5.714, -2.001], [-2.001, 1.308, -2.001], [-4.002, 0.0, -2.001], [-6.003, -4.406, -2.001], [0.0, 0.0, -2.001], [-2.001, -4.406, -2.001], [-8.004, -7.021, 0.0], [-6.003, 2.857, 0.0], [-8.004, -1.308, 0.0], [-10.005, -2.857, 0.0], [-4.002, -7.021, 0.0], [-6.003, -8.57, 0.0], [-4.002, -1.308, 0.0], [-6.003, -2.857, 0.0], [-8.004, 4.406, 0.0], [-2.001, -2.857, 0.0], [-8.004, -5.714, 2.001], [-6.003, 1.308, 2.001], [-8.004, 0.0, 2.001], [-10.005, -4.406, 2.001], [-4.002, -5.714, 2.001], [-2.001, 1.308, 2.001], [-4.002, 0.0, 2.001], [-6.003, -4.406, 2.001], [0.0, 0.0, 2.001], [-2.001, -4.406, 2.001], [-8.004, -7.021, 4.002], [-6.003, 2.857, 4.002], [-8.004, -1.308, 4.002], [-10.005, -2.857, 4.002], [-4.002, -7.021, 4.002], [-6.003, -8.57, 4.002], [-4.002, -1.308, 4.002], [-6.003, -2.857, 4.002], [-8.004, 4.406, 4.002], [-2.001, -2.857, 4.002], [-8.004, -5.714, 6.003], [-6.003, 1.308, 6.003], [-8.004, 0.0, 6.003], [-10.005, -4.406, 6.003], [-4.002, -5.714, 6.003], [-2.001, 1.308, 6.003], [-4.002, 0.0, 6.003], [-6.003, -4.406, 6.003], [0.0, 0.0, 6.003], [-2.001, -4.406, 6.003], [-7.919, -7.119, 7.785], [-4.062, -7.249, 7.744], [-7.896, 4.518, 7.994], [-9.944, -2.873, 8.044], [-6.064, -8.905, 8.178], [-5.943, 2.816, 8.098], [-1.905, -2.888, 8.218], [-4.107, -1.209, 8.132], [-6.09, -3.6, 8.367], [-7.843, -1.234, 8.332], [-8.044, -5.587, 9.507], [-4.523, -6.182, 9.724], [-11.015, -5.061, 9.793], [-5.854, -1.421, 10.061], [-8.316, 0.441, 10.035], [-4.797, 1.232, 10.287], [-3.027, -0.84, 10.37], [-8.626, -3.219, 10.642], [-3.966, -3.114, 10.66], [-6.93, 3.21, 10.732], [-5.778, -9.422, 10.878], [-6.67, -7.064, 10.967], [-10.676, -1.922, 11.142], [-6.028, -4.512, 11.13], [-1.587, -3.154, 11.302], [-3.194, -5.166, 11.831], [-0.535, -0.35, 11.874], [-9.163, -6.265, 11.97], [-6.982, -2.192, 12.216], [-4.621, -7.201, 12.544], [-6.796, 0.387, 12.336], [-5.327, 2.512, 12.572], [-10.871, -3.912, 12.705], [-3.591, 0.684, 12.75], [-4.602, -2.516, 12.939], [-2.386, -1.42, 13.015], [-9.223, -1.524, 13.08], [-7.154, -7.945, 13.129], [-5.346, -9.61, 13.234], [-9.17, 0.957, 13.178], [-7.661, 2.958, 13.316], [-5.173, -4.947, 13.481], [-6.859, 5.222, 13.737], [-7.524, -4.06, 13.852], [-6.577, -1.425, 14.674], [-3.087, -5.721, 14.722], [-1.028, -0.115, 14.757], [-8.842, -7.216, 14.838], [-2.081, -3.034, 14.804], [-5.537, 1.416, 14.803], [-4.058, -8.476, 15.051], [-3.797, -0.86, 15.317], [-8.22, 0.695, 15.439], [-2.83, 2.005, 15.479], [-5.973, -6.394, 15.387], [-10.082, -4.764, 15.509], [-4.87, -3.604, 15.582], [-9.287, -2.089, 15.646], [-7.347, 3.588, 15.783], [-4.612, -10.141, 17.226], [-8.072, -5.714, 17.216], [-1.667, -1.458, 17.268], [-5.084, 2.778, 17.305], [-2.523, -4.318, 17.262], [-6.058, -0.075, 17.219], [-3.589, -7.033, 17.26], [-7.143, -3.024, 17.083], [-3.352, 0.689, 18.022], [-6.77, 5.061, 17.991], [-4.392, -2.211, 17.994], [-7.797, 2.124, 18.072], [-5.304, -5.028, 18.016], [-8.758, -0.755, 18.037], [-6.359, -7.901, 17.894], [-9.914, -3.57, 17.991], [-1.05, -0.034, 19.736], [-8.625, -7.312, 19.726], [-2.087, -2.858, 19.714], [-5.584, 1.316, 19.871], [-2.998, -5.74, 19.858], [-6.573, -1.558, 19.848], [-4.183, -8.569, 19.6], [-7.608, -4.34, 19.55], [-3.942, -0.76, 20.582], [-7.343, 3.523, 20.528], [-4.732, -3.708, 20.559], [-8.342, 0.744, 20.524], [-5.904, -6.398, 20.477], [-9.263, -2.277, 20.419], [-2.792, 2.045, 20.62], [-10.316, -4.892, 20.564]]}, "structure_relaxed_in_r2scan": {"lattice_angstrom": [[-8.004, 5.714, 0.0], [-4.002, -11.427, 0.0], [-2.894, -2.61, 40.073]], "species": ["Ti", "Ti", "Ti", "Ga", "Ti", "Ti", "Ti", "Ti", "Ti", "Ti", "Ti", "Ti", "Ti", "Ti", "Ti", "Ti", "P", "Ti", "P", "Ga", "P", "Ti", "Ti", "P", "P", "Ti", "Ti", "Ga", "Ti", "Ti", "Ti", "Ti", "Ti", "P", "Ti", "Ti", "P", "P", "Ga", "In", "In", "Ti", "Ga", "In", "P", "P", "P", "In", "In", "P", "P", "P", "P", "P", "Ga", "Ga", "Ga", "Ga", "Ga", "In", "In", "In", "In", "In", "P", "P", "P", "P", "P", "Ga", "P", "Ga", "P", "Ga", "P", "Ga", "P", "Ga", "P", "P", "In", "P", "In", "P", "In", "P", "In", "P", "In", "Ga", "P", "Ga", "P", "Ga", "P", "Ga", "P", "Ga", "P", "P", "In", "P", "In", "P", "In", "P", "In", "P", "In", "Ga", "P", "Ga", "P", "Ga", "P", "Ga", "P", "Ga", "P", "P", "In", "P", "In", "P", "In", "P", "In", "P", "In", "Ga", "P", "Ga", "P", "Ga", "P", "Ga", "P", "Ga", "P", "P", "P", "P", "In", "In", "In", "In", "P", "In", "P", "Ga", "Ga", "In", "Ti", "Ga", "Ga", "Ti", "Ti", "P", "Ga", "Ti", "P", "P", "Ti", "Ti", "Ti", "Ti", "Ti", "P", "Ti", "Ti", "P", "Ti", "Ti", "Ti", "P", "Ti", "Ti", "P", "P", "Ti", "P", "P", "Ti", "Ti", "Ti", "Ti", "Ti", "Ti", "Ti", "Ti", "Ti", "Ti", "Ti", "Ti", "Ti", "Ti", "Ti", "Ti", "Ti", "Ti", "Ti", "Ti", "Ti", "Ti", "Ti", "Ti", "Ti", "Ti", "Ti", "Ti", "Ti", "Ti", "Ti", "Ti", "Ti", "Ti", "Ti", "Ti", "Ti", "Ti", "Ti", "Ti", "Ti", "Ti", "Ti", "Ti", "Ti", "Ti", "Ti", "Ti"], "cartesian_positions_angstrom": [[-8.757, 0.93, -18.232], [-4.16, -0.867, -18.139], [-10.828, -4.397, -17.945], [-5.284, -3.298, -17.981], [-6.195, -5.885, -17.702], [-3.52, 2.562, -17.755], [-7.515, 4.314, -17.755], [-9.493, -1.693, -17.641], [-6.258, 1.728, -17.362], [-7.999, -3.762, -17.235], [-1.819, 0.375, -17.113], [-9.072, -6.295, -16.949], [-4.536, -8.059, -17.031], [-3.415, -5.313, -17.03], [-1.722, -2.548, -16.921], [-6.564, -1.08, -16.718], [-4.347, 0.654, -16.285], [-8.848, 0.568, -15.722], [-7.506, 2.821, -15.59], [-7.103, -7.353, -15.596], [-10.551, -1.41, -15.46], [-10.322, -4.013, -15.35], [-5.398, -3.817, -15.392], [-2.948, -3.723, -15.114], [-4.685, -9.592, -15.11], [-8.312, 5.126, -15.054], [-3.49, -1.276, -15.054], [-7.841, -4.983, -14.916], [-8.19, -2.08, -14.615], [-6.244, 0.788, -14.483], [-2.964, 1.583, -14.554], [-5.601, 3.889, -14.313], [-4.768, -7.235, -14.346], [-5.751, -1.72, -14.253], [-9.031, 2.676, -13.674], [-2.679, -5.63, -13.468], [-8.282, 0.244, -13.306], [-2.091, -0.369, -13.273], [-6.902, -7.79, -12.91], [-5.733, -4.978, -12.77], [-9.868, -3.544, -12.502], [-4.932, -9.657, -12.558], [-5.684, 2.204, -12.239], [-7.516, 4.759, -12.252], [-3.763, -7.372, -11.995], [-8.765, -6.928, -11.943], [-2.687, -3.729, -11.886], [-4.081, -1.547, -11.956], [-7.508, -1.879, -11.789], [-6.023, -4.63, -10.213], [-1.968, 1.433, -10.212], [-5.941, 1.382, -10.051], [-9.938, -4.295, -9.986], [-2.061, -4.595, -9.988], [-4.028, -6.024, -9.957], [-8.116, -5.76, -9.879], [-7.964, 5.841, -9.9], [-7.873, -0.02, -9.948], [-3.941, 0.09, -9.893], [-5.974, -2.933, -8.12], [-6.006, -8.644, -8.069], [-2.005, -2.881, -8.054], [-6.024, 2.892, -8.006], [-9.939, -2.804, -7.972], [-8.03, 4.426, -8.002], [-3.998, -1.32, -7.991], [-7.989, -7.069, -7.941], [-7.93, -1.293, -7.952], [-4.015, -7.116, -7.895], [-8.004, -5.714, -6.003], [-6.003, 1.308, -6.003], [-8.004, 0.0, -6.003], [-10.005, -4.406, -6.003], [-4.002, -5.714, -6.003], [-2.001, 1.308, -6.003], [-4.002, 0.0, -6.003], [-6.003, -4.406, -6.003], [0.0, 0.0, -6.003], [-2.001, -4.406, -6.003], [-8.004, -7.021, -4.002], [-6.003, 2.857, -4.002], [-8.004, -1.308, -4.002], [-10.005, -2.857, -4.002], [-4.002, -7.021, -4.002], [-6.003, -8.57, -4.002], [-4.002, -1.308, -4.002], [-6.003, -2.857, -4.002], [-8.004, 4.406, -4.002], [-2.001, -2.857, -4.002], [-8.004, -5.714, -2.001], [-6.003, 1.308, -2.001], [-8.004, 0.0, -2.001], [-10.005, -4.406, -2.001], [-4.002, -5.714, -2.001], [-2.001, 1.308, -2.001], [-4.002, 0.0, -2.001], [-6.003, -4.406, -2.001], [0.0, 0.0, -2.001], [-2.001, -4.406, -2.001], [-8.004, -7.021, 0.0], [-6.003, 2.857, 0.0], [-8.004, -1.308, 0.0], [-10.005, -2.857, 0.0], [-4.002, -7.021, 0.0], [-6.003, -8.57, 0.0], [-4.002, -1.308, 0.0], [-6.003, -2.857, 0.0], [-8.004, 4.406, 0.0], [-2.001, -2.857, 0.0], [-8.004, -5.714, 2.001], [-6.003, 1.308, 2.001], [-8.004, 0.0, 2.001], [-10.005, -4.406, 2.001], [-4.002, -5.714, 2.001], [-2.001, 1.308, 2.001], [-4.002, 0.0, 2.001], [-6.003, -4.406, 2.001], [0.0, 0.0, 2.001], [-2.001, -4.406, 2.001], [-8.004, -7.021, 4.002], [-6.003, 2.857, 4.002], [-8.004, -1.308, 4.002], [-10.005, -2.857, 4.002], [-4.002, -7.021, 4.002], [-6.003, -8.57, 4.002], [-4.002, -1.308, 4.002], [-6.003, -2.857, 4.002], [-8.004, 4.406, 4.002], [-2.001, -2.857, 4.002], [-8.004, -5.714, 6.003], [-6.003, 1.308, 6.003], [-8.004, 0.0, 6.003], [-10.005, -4.406, 6.003], [-4.002, -5.714, 6.003], [-2.001, 1.308, 6.003], [-4.002, 0.0, 6.003], [-6.003, -4.406, 6.003], [0.0, 0.0, 6.003], [-2.001, -4.406, 6.003], [-7.937, -7.102, 7.796], [-4.066, -7.219, 7.773], [-7.889, 4.532, 7.975], [-9.967, -2.897, 8.061], [-6.077, -8.89, 8.176], [-5.953, 2.826, 8.087], [-1.866, -2.869, 8.26], [-4.126, -1.257, 8.127], [-6.131, -3.574, 8.354], [-7.851, -1.246, 8.353], [-8.095, -5.538, 9.486], [-4.599, -6.162, 9.731], [-11.02, -5.082, 9.83], [-5.772, -1.45, 10.104], [-8.24, 0.439, 10.035], [-4.742, 1.301, 10.31], [-3.069, -0.852, 10.376], [-8.599, -3.175, 10.587], [-3.964, -3.153, 10.722], [-6.969, 3.231, 10.73], [-5.74, -9.387, 10.872], [-6.678, -7.055, 10.948], [-10.648, -1.988, 11.17], [-6.065, -4.497, 11.143], [-1.591, -3.145, 11.344], [-3.169, -5.216, 11.834], [-0.565, -0.354, 11.88], [-9.105, -6.25, 11.963], [-6.994, -2.194, 12.235], [-4.582, -7.229, 12.521], [-6.794, 0.367, 12.371], [-5.32, 2.521, 12.553], [-10.895, -3.924, 12.749], [-3.613, 0.68, 12.783], [-4.622, -2.494, 12.95], [-2.408, -1.401, 13.048], [-9.216, -1.555, 13.12], [-7.139, -7.89, 13.146], [-5.377, -9.625, 13.224], [-9.16, 0.925, 13.195], [-7.624, 2.935, 13.349], [-5.185, -5.002, 13.514], [-6.852, 5.217, 13.705], [-7.484, -4.065, 13.891], [-6.564, -1.425, 14.71], [-3.109, -5.752, 14.781], [-1.025, -0.095, 14.748], [-8.83, -7.238, 14.853], [-2.078, -3.058, 14.787], [-5.541, 1.42, 14.807], [-4.067, -8.498, 15.027], [-3.776, -0.821, 15.352], [-8.204, 0.682, 15.452], [-2.857, 1.986, 15.464], [-6.004, -6.406, 15.434], [-10.107, -4.803, 15.562], [-4.851, -3.611, 15.575], [-9.289, -2.105, 15.665], [-7.356, 3.551, 15.803], [-4.619, -10.109, 17.241], [-8.067, -5.687, 17.224], [-1.646, -1.444, 17.307], [-5.071, 2.788, 17.313], [-2.516, -4.306, 17.266], [-6.047, -0.049, 17.24], [-3.585, -7.084, 17.265], [-7.12, -2.984, 17.131], [-3.364, 0.69, 18.053], [-6.808, 5.031, 18.042], [-4.38, -2.19, 17.998], [-7.803, 2.11, 18.093], [-5.252, -5.032, 18.012], [-8.748, -0.746, 18.034], [-6.392, -7.877, 17.93], [-9.924, -3.581, 18.016], [-1.0, -0.008, 19.781], [-8.617, -7.262, 19.754], [-2.097, -2.832, 19.708], [-5.577, 1.354, 19.846], [-2.977, -5.718, 19.838], [-6.561, -1.507, 19.816], [-4.189, -8.558, 19.625], [-7.551, -4.296, 19.535], [-3.915, -0.734, 20.547], [-7.377, 3.504, 20.545], [-4.749, -3.716, 20.491], [-8.344, 0.756, 20.514], [-5.892, -6.378, 20.449], [-9.304, -2.264, 20.387], [-2.82, 2.066, 20.596], [-10.287, -4.854, 20.547]]}}, {"contact_face": "(10-11)", "contact_strains_percent": [1.7, -3.4], "area_angstrom2": 91.5, "formula": "Ga26In24P57Ti72", "electron_barrier_eV": 0.7, "hole_barrier_eV": 1.03, "interface_energy_J_per_m2": null, "rough_electron_barriers_at_the_semiconductors_upper_and_lower_faces_from_the_field_in_its_middle_eV": [0.98, 0.42], "depth_of_the_deepest_atom_whose_bonding_differs_from_the_bulks_angstrom": 4.0, "k_mesh": [4, 2, 1], "largest_force_eV_per_angstrom": 0.075, "relaxation_settled": true, "thickest_mixed_layer_angstrom": 4.1, "contact_atoms": 72, "contact_atoms_over_3.6_angstrom_from_the_semiconductors": 25, "structure_from_the_learned_potential": {"lattice_angstrom": [[4.002, 5.714, 0.0], [-12.006, 5.714, 0.0], [2.11, -0.272, 38.683]], "species": ["Ti", "Ti", "Ti", "Ti", "Ti", "Ti", "Ti", "Ti", "Ti", "Ti", "Ti", "Ti", "P", "Ti", "Ga", "Ti", "P", "P", "Ti", "Ti", "Ti", "Ti", "Ti", "Ti", "P", "Ti", "P", "P", "Ti", "Ti", "Ti", "P", "P", "Ga", "Ga", "Ga", "P", "In", "In", "P", "P", "In", "In", "P", "Ga", "P", "Ga", "P", "Ga", "P", "Ga", "P", "P", "In", "P", "In", "P", "In", "P", "In", "Ga", "P", "Ga", "P", "Ga", "P", "Ga", "P", "P", "In", "P", "In", "P", "In", "P", "In", "Ga", "P", "Ga", "P", "Ga", "P", "Ga", "P", "P", "In", "P", "In", "P", "In", "P", "In", "Ga", "P", "Ga", "P", "Ga", "P", "Ga", "P", "P", "P", "P", "P", "In", "In", "In", "In", "Ga", "Ga", "Ga", "P", "Ga", "P", "P", "P", "In", "Ti", "In", "Ti", "In", "In", "P", "Ga", "Ti", "P", "P", "P", "Ti", "Ti", "Ti", "P", "Ti", "Ti", "Ti", "Ti", "Ti", "Ti", "Ga", "P", "P", "P", "P", "Ti", "Ti", "Ti", "Ti", "Ti", "Ti", "Ti", "Ti", "Ti", "Ti", "Ti", "Ti", "Ti", "Ti", "Ti", "Ti", "Ti", "Ti", "Ti", "Ti", "Ti", "Ti", "Ti", "Ti", "Ti", "Ti", "Ti", "Ti", "Ti", "Ti", "Ti", "Ti", "Ti", "Ti", "Ti", "Ti"], "cartesian_positions_angstrom": [[-1.631, 8.187, -14.886], [-1.068, 5.395, -14.858], [-7.789, 10.748, -14.818], [-0.324, 2.081, -14.594], [-6.401, 5.261, -14.546], [-6.792, 8.113, -14.468], [-9.536, 7.728, -14.562], [-9.101, 4.929, -14.468], [1.498, 4.562, -14.342], [-3.804, 4.957, -14.175], [0.78, 7.391, -14.048], [-4.059, 8.082, -13.802], [-8.57, 9.333, -12.884], [-1.596, 3.632, -12.883], [-10.733, 6.336, -12.777], [-2.14, 6.491, -12.437], [0.181, 5.503, -12.435], [-7.605, 4.548, -12.377], [-5.498, 3.362, -12.246], [-6.129, 9.526, -12.16], [2.74, 6.074, -12.183], [-5.345, 6.28, -12.045], [-8.221, 6.987, -12.019], [1.138, 3.135, -11.878], [-3.499, 4.542, -11.548], [-3.309, 1.94, -10.976], [-0.888, 2.382, -10.871], [-6.418, 7.784, -10.464], [-3.973, 8.629, -10.473], [-1.177, 4.801, -10.274], [-8.269, 9.46, -10.27], [-1.674, 7.482, -10.199], [-9.776, 7.584, -10.094], [-9.862, 5.298, -10.026], [1.458, 5.284, -9.912], [-3.857, 6.107, -9.71], [-8.117, 4.478, -8.203], [-2.138, 2.505, -8.268], [-6.034, 8.497, -7.974], [-7.918, 10.268, -8.003], [-0.084, 4.41, -8.007], [-1.991, 8.721, -7.922], [-9.992, 8.704, -7.828], [-3.894, 4.471, -7.96], [-8.004, 5.714, -6.003], [-6.003, 7.021, -6.003], [-4.002, 5.714, -6.003], [-2.001, 7.021, -6.003], [4.002, 5.714, -6.003], [-10.005, 7.021, -6.003], [0.0, 5.714, -6.003], [-2.001, 1.308, -6.003], [-8.004, 4.406, -4.002], [-6.003, 8.57, -4.002], [-4.002, 4.406, -4.002], [-6.003, 2.857, -4.002], [-8.004, 10.119, -4.002], [2.001, 2.857, -4.002], [0.0, 4.406, -4.002], [-2.001, 2.857, -4.002], [-8.004, 5.714, -2.001], [-6.003, 7.021, -2.001], [-4.002, 5.714, -2.001], [-2.001, 7.021, -2.001], [4.002, 5.714, -2.001], [-10.005, 7.021, -2.001], [0.0, 5.714, -2.001], [-2.001, 1.308, -2.001], [-8.004, 4.406, 0.0], [-6.003, 8.57, 0.0], [-4.002, 4.406, 0.0], [-6.003, 2.857, 0.0], [-8.004, 10.119, 0.0], [2.001, 2.857, 0.0], [0.0, 4.406, 0.0], [-2.001, 2.857, 0.0], [-8.004, 5.714, 2.001], [-6.003, 7.021, 2.001], [-4.002, 5.714, 2.001], [-2.001, 7.021, 2.001], [4.002, 5.714, 2.001], [-10.005, 7.021, 2.001], [0.0, 5.714, 2.001], [-2.001, 1.308, 2.001], [-8.004, 4.406, 4.002], [-6.003, 8.57, 4.002], [-4.002, 4.406, 4.002], [-6.003, 2.857, 4.002], [-8.004, 10.119, 4.002], [2.001, 2.857, 4.002], [0.0, 4.406, 4.002], [-2.001, 2.857, 4.002], [-8.004, 5.714, 6.003], [-6.003, 7.021, 6.003], [-4.002, 5.714, 6.003], [-2.001, 7.021, 6.003], [4.002, 5.714, 6.003], [-10.005, 7.021, 6.003], [0.0, 5.714, 6.003], [-2.001, 1.308, 6.003], [-0.055, 4.234, 7.72], [-4.004, 4.426, 7.969], [-7.973, 4.42, 8.036], [-7.999, 10.085, 8.044], [-10.005, 8.537, 8.032], [-2.077, 2.747, 8.06], [-5.966, 8.567, 8.061], [-1.989, 8.52, 8.097], [-0.38, 5.159, 9.773], [-4.0, 5.759, 9.943], [-7.975, 5.713, 10.075], [-10.024, 7.046, 10.061], [-7.821, 11.166, 10.164], [-5.978, 7.093, 10.154], [-1.815, 6.992, 10.35], [1.696, 5.625, 10.688], [-1.515, 2.419, 10.786], [-2.17, 4.93, 11.866], [-4.936, 4.052, 11.858], [0.023, 7.13, 12.299], [-10.321, 8.327, 12.279], [-7.781, 4.152, 12.35], [-7.192, 10.294, 12.346], [-5.987, 8.048, 12.388], [2.514, 5.445, 12.867], [-0.071, 4.931, 13.224], [-8.26, 6.633, 13.184], [-3.661, 6.001, 13.297], [-1.09, 2.517, 13.585], [-7.993, 8.842, 14.284], [-10.635, 6.145, 14.267], [-1.466, 7.935, 14.423], [-4.07, 7.902, 14.732], [-1.772, 5.556, 14.863], [-4.167, 4.157, 14.903], [0.718, 6.846, 14.978], [1.043, 3.711, 15.004], [-8.028, 5.589, 15.328], [3.04, 5.542, 15.434], [-5.86, 9.618, 15.366], [-5.602, 6.096, 15.555], [-1.786, 3.168, 15.746], [-9.421, 7.63, 15.948], [0.177, 1.893, 16.927], [-6.804, 7.756, 16.863], [-1.268, 7.567, 16.952], [-7.084, 10.613, 17.266], [-0.42, 4.702, 17.35], [-5.936, 4.608, 17.425], [-3.857, 6.501, 17.335], [2.304, 3.747, 17.598], [-4.5, 9.348, 17.533], [1.59, 6.604, 17.67], [-3.17, 3.714, 17.646], [-9.032, 6.496, 18.047], [-7.19, 5.454, 19.686], [-7.984, 8.563, 19.505], [3.453, 5.66, 19.515], [-1.279, 2.884, 19.56], [-1.921, 5.706, 19.407], [-2.651, 8.396, 19.447], [-5.884, 10.393, 19.903], [-10.696, 7.709, 19.827], [0.773, 4.83, 19.929], [0.052, 7.665, 19.787], [-4.549, 4.868, 19.839], [-5.368, 7.518, 19.505], [-8.744, 6.63, 21.712], [-9.454, 9.417, 21.794], [1.94, 6.744, 21.745], [-2.768, 3.941, 21.764], [-3.337, 6.744, 21.892], [-4.102, 9.451, 21.773], [-11.502, 5.915, 22.122], [-0.18, 3.06, 22.37], [-0.79, 5.992, 22.035], [-5.496, 3.211, 22.1], [-5.925, 6.052, 22.086], [-6.729, 8.696, 21.941]]}, "structure_relaxed_in_r2scan": {"lattice_angstrom": [[4.002, 5.714, 0.0], [-12.006, 5.714, 0.0], [2.025, -0.285, 38.644]], "species": ["Ti", "Ti", "Ti", "Ti", "Ti", "Ti", "Ti", "Ti", "Ti", "Ti", "Ti", "Ti", "P", "Ti", "Ga", "Ti", "P", "P", "Ti", "Ti", "Ti", "Ti", "Ti", "Ti", "P", "Ti", "P", "P", "Ti", "Ti", "Ti", "P", "P", "Ga", "Ga", "Ga", "P", "In", "In", "P", "P", "In", "In", "P", "Ga", "P", "Ga", "P", "Ga", "P", "Ga", "P", "P", "In", "P", "In", "P", "In", "P", "In", "Ga", "P", "Ga", "P", "Ga", "P", "Ga", "P", "P", "In", "P", "In", "P", "In", "P", "In", "Ga", "P", "Ga", "P", "Ga", "P", "Ga", "P", "P", "In", "P", "In", "P", "In", "P", "In", "Ga", "P", "Ga", "P", "Ga", "P", "Ga", "P", "P", "P", "P", "P", "In", "In", "In", "In", "Ga", "Ga", "Ga", "P", "Ga", "P", "P", "P", "In", "Ti", "In", "Ti", "In", "In", "P", "Ga", "Ti", "P", "P", "P", "Ti", "Ti", "Ti", "P", "Ti", "Ti", "Ti", "Ti", "Ti", "Ti", "Ga", "P", "P", "P", "P", "Ti", "Ti", "Ti", "Ti", "Ti", "Ti", "Ti", "Ti", "Ti", "Ti", "Ti", "Ti", "Ti", "Ti", "Ti", "Ti", "Ti", "Ti", "Ti", "Ti", "Ti", "Ti", "Ti", "Ti", "Ti", "Ti", "Ti", "Ti", "Ti", "Ti", "Ti", "Ti", "Ti", "Ti", "Ti", "Ti"], "cartesian_positions_angstrom": [[-1.588, 8.157, -14.876], [-1.019, 5.376, -14.888], [-7.785, 10.736, -14.821], [-0.328, 2.079, -14.597], [-6.348, 5.22, -14.547], [-6.781, 8.089, -14.498], [-9.55, 7.727, -14.561], [-9.108, 4.974, -14.489], [1.525, 4.571, -14.329], [-3.758, 4.982, -14.155], [0.872, 7.38, -14.088], [-4.04, 8.098, -13.87], [-8.552, 9.311, -12.888], [-1.567, 3.65, -12.886], [-10.716, 6.342, -12.726], [-2.147, 6.531, -12.463], [0.182, 5.53, -12.474], [-7.619, 4.52, -12.392], [-5.474, 3.405, -12.239], [-6.136, 9.502, -12.183], [2.729, 6.058, -12.193], [-5.282, 6.308, -12.104], [-8.202, 6.968, -12.035], [1.137, 3.183, -11.835], [-3.458, 4.557, -11.552], [-3.303, 1.943, -10.989], [-0.894, 2.4, -10.88], [-6.382, 7.749, -10.479], [-3.974, 8.609, -10.488], [-1.147, 4.81, -10.275], [-8.251, 9.424, -10.239], [-1.643, 7.502, -10.236], [-9.758, 7.547, -10.102], [-9.795, 5.262, -10.087], [1.463, 5.333, -9.912], [-3.834, 6.116, -9.693], [-8.134, 4.498, -8.203], [-2.134, 2.532, -8.268], [-6.036, 8.5, -7.988], [-7.95, 10.267, -8.003], [-0.08, 4.377, -7.984], [-2.015, 8.717, -7.955], [-10.005, 8.672, -7.84], [-3.911, 4.478, -7.96], [-8.004, 5.714, -6.003], [-6.003, 7.021, -6.003], [-4.002, 5.714, -6.003], [-2.001, 7.021, -6.003], [4.002, 5.714, -6.003], [-10.005, 7.021, -6.003], [0.0, 5.714, -6.003], [-2.001, 1.308, -6.003], [-8.004, 4.406, -4.002], [-6.003, 8.57, -4.002], [-4.002, 4.406, -4.002], [-6.003, 2.857, -4.002], [-8.004, 10.119, -4.002], [2.001, 2.857, -4.002], [0.0, 4.406, -4.002], [-2.001, 2.857, -4.002], [-8.004, 5.714, -2.001], [-6.003, 7.021, -2.001], [-4.002, 5.714, -2.001], [-2.001, 7.021, -2.001], [4.002, 5.714, -2.001], [-10.005, 7.021, -2.001], [0.0, 5.714, -2.001], [-2.001, 1.308, -2.001], [-8.004, 4.406, 0.0], [-6.003, 8.57, 0.0], [-4.002, 4.406, 0.0], [-6.003, 2.857, 0.0], [-8.004, 10.119, 0.0], [2.001, 2.857, 0.0], [0.0, 4.406, 0.0], [-2.001, 2.857, 0.0], [-8.004, 5.714, 2.001], [-6.003, 7.021, 2.001], [-4.002, 5.714, 2.001], [-2.001, 7.021, 2.001], [4.002, 5.714, 2.001], [-10.005, 7.021, 2.001], [0.0, 5.714, 2.001], [-2.001, 1.308, 2.001], [-8.004, 4.406, 4.002], [-6.003, 8.57, 4.002], [-4.002, 4.406, 4.002], [-6.003, 2.857, 4.002], [-8.004, 10.119, 4.002], [2.001, 2.857, 4.002], [0.0, 4.406, 4.002], [-2.001, 2.857, 4.002], [-8.004, 5.714, 6.003], [-6.003, 7.021, 6.003], [-4.002, 5.714, 6.003], [-2.001, 7.021, 6.003], [4.002, 5.714, 6.003], [-10.005, 7.021, 6.003], [0.0, 5.714, 6.003], [-2.001, 1.308, 6.003], [-0.051, 4.243, 7.731], [-3.99, 4.431, 7.96], [-7.965, 4.436, 8.039], [-7.978, 10.103, 8.03], [-9.986, 8.552, 8.024], [-2.069, 2.74, 8.091], [-5.952, 8.572, 8.06], [-1.986, 8.532, 8.108], [-0.398, 5.173, 9.793], [-3.974, 5.762, 9.95], [-7.927, 5.752, 10.089], [-9.989, 7.079, 10.065], [-7.793, 11.221, 10.144], [-5.927, 7.129, 10.171], [-1.781, 7.067, 10.371], [1.715, 5.482, 10.722], [-1.5, 2.329, 10.825], [-2.146, 4.89, 11.821], [-4.899, 3.998, 11.81], [-0.034, 7.054, 12.277], [-10.281, 8.343, 12.286], [-7.678, 4.158, 12.378], [-7.164, 10.331, 12.342], [-5.845, 8.129, 12.377], [2.553, 5.469, 12.894], [-0.108, 4.865, 13.251], [-8.317, 6.569, 13.157], [-3.63, 5.966, 13.297], [-1.03, 2.483, 13.649], [-7.879, 8.795, 14.196], [-10.65, 6.192, 14.294], [-1.472, 7.858, 14.474], [-4.073, 7.912, 14.751], [-1.806, 5.463, 14.914], [-4.221, 4.126, 14.884], [0.692, 6.749, 14.946], [1.122, 3.736, 14.994], [-8.03, 5.558, 15.288], [3.044, 5.562, 15.436], [-5.845, 9.596, 15.391], [-5.616, 6.12, 15.533], [-1.882, 3.071, 15.77], [-9.294, 7.696, 15.903], [0.231, 1.866, 16.901], [-6.803, 7.727, 16.938], [-1.324, 7.548, 17.002], [-7.164, 10.529, 17.279], [-0.455, 4.668, 17.366], [-5.935, 4.584, 17.392], [-3.915, 6.49, 17.4], [2.213, 3.725, 17.651], [-4.501, 9.326, 17.554], [1.596, 6.556, 17.662], [-3.232, 3.691, 17.656], [-9.209, 6.464, 17.956], [-7.26, 5.534, 19.578], [-8.016, 8.464, 19.484], [3.427, 5.604, 19.503], [-1.325, 2.878, 19.533], [-1.948, 5.694, 19.434], [-2.651, 8.422, 19.453], [-5.936, 10.373, 19.855], [-10.761, 7.677, 19.818], [0.719, 4.823, 19.962], [0.03, 7.663, 19.817], [-4.591, 4.839, 19.835], [-5.31, 7.562, 19.638], [-8.816, 6.626, 21.673], [-9.497, 9.392, 21.74], [1.91, 6.759, 21.702], [-2.778, 3.936, 21.718], [-3.378, 6.737, 21.819], [-4.108, 9.477, 21.706], [-11.55, 5.88, 22.063], [-0.194, 3.038, 22.304], [-0.81, 6.004, 22.025], [-5.468, 3.199, 22.065], [-5.992, 6.023, 22.044], [-6.747, 8.682, 21.88]]}}, {"contact_face": "(10-11)", "contact_strains_percent": [4.7, -6.2], "area_angstrom2": 91.5, "formula": "Ga24In28P61Ti70", "electron_barrier_eV": 1.02, "hole_barrier_eV": 0.71, "interface_energy_J_per_m2": null, "rough_electron_barriers_at_the_semiconductors_upper_and_lower_faces_from_the_field_in_its_middle_eV": [1.27, 0.76], "k_mesh": [6, 2, 1], "largest_force_eV_per_angstrom": 0.042, "relaxation_settled": true, "thickest_mixed_layer_angstrom": 2.9, "contact_atoms": 70, "contact_atoms_over_3.6_angstrom_from_the_semiconductors": 25, "structure_from_the_learned_potential": {"lattice_angstrom": [[0.0, 5.714, 0.0], [-16.008, 0.0, 0.0], [-4.71, -1.366, 40.255]], "species": ["Ti", "Ti", "Ti", "Ti", "Ti", "Ti", "Ti", "Ti", "Ti", "Ti", "Ti", "Ti", "P", "P", "P", "Ti", "P", "Ti", "Ti", "Ti", "Ti", "Ti", "Ti", "Ti", "Ti", "P", "P", "Ti", "Ti", "P", "Ti", "P", "In", "In", "In", "P", "In", "P", "P", "P", "Ga", "Ga", "P", "Ga", "Ga", "In", "In", "In", "P", "In", "P", "P", "P", "Ga", "P", "Ga", "P", "Ga", "P", "Ga", "P", "P", "In", "P", "In", "P", "In", "P", "In", "Ga", "P", "Ga", "P", "Ga", "P", "Ga", "P", "P", "In", "P", "In", "P", "In", "P", "In", "Ga", "P", "Ga", "P", "Ga", "P", "Ga", "P", "P", "In", "P", "In", "P", "In", "P", "In", "Ga", "P", "Ga", "P", "Ga", "P", "Ga", "P", "P", "P", "P", "P", "In", "In", "In", "In", "Ga", "Ga", "Ga", "P", "Ga", "P", "P", "In", "In", "In", "P", "P", "In", "Ti", "P", "Ti", "Ti", "Ti", "Ti", "Ti", "Ti", "Ti", "Ti", "Ti", "P", "P", "P", "P", "P", "P", "Ti", "Ti", "Ti", "Ti", "Ti", "Ti", "Ti", "Ti", "Ti", "Ti", "Ti", "Ti", "Ti", "Ti", "Ti", "Ti", "Ti", "Ti", "Ti", "Ti", "Ti", "Ti", "Ti", "Ti", "Ti", "Ti", "Ti", "Ti", "Ti", "Ti", "Ti", "Ti", "Ti", "Ti", "Ti", "Ti"], "cartesian_positions_angstrom": [[-10.384, 4.162, -17.192], [-2.437, 1.194, -17.144], [-15.558, 2.437, -17.322], [-12.95, 3.434, -16.95], [-14.969, 5.348, -16.973], [-12.381, 0.646, -16.947], [-5.048, 0.364, -16.647], [-1.608, 4.268, -16.889], [-4.287, 3.269, -16.816], [-9.81, 1.457, -16.958], [-7.83, 5.129, -16.596], [-7.068, 2.212, -16.4], [-5.997, 4.134, -15.218], [-14.134, 1.742, -15.356], [-2.267, 2.642, -15.122], [-0.483, 0.878, -15.174], [-8.779, 1.115, -14.787], [-10.629, 5.144, -14.808], [-13.404, 5.113, -14.727], [-11.536, 2.218, -14.605], [-4.62, 2.201, -14.319], [-15.974, 3.679, -14.554], [-3.037, 4.887, -14.346], [-8.229, 3.454, -14.097], [-6.583, 6.053, -13.881], [-12.01, 0.456, -12.995], [-0.854, 5.531, -13.099], [-14.642, 1.133, -12.857], [-2.177, 1.832, -12.701], [-4.287, 0.332, -12.6], [-9.608, 0.615, -12.438], [-3.89, 3.613, -12.334], [-13.163, 3.697, -12.19], [-10.33, 3.507, -12.086], [-6.302, 2.596, -11.985], [-7.637, 4.863, -11.992], [-0.026, 3.496, -11.515], [-14.04, 1.16, -10.287], [-10.033, 1.355, -10.11], [-1.871, 1.331, -10.166], [-11.999, 5.534, -10.093], [-3.991, 0.234, -10.058], [-6.027, 1.434, -9.796], [-7.967, 5.812, -9.82], [-0.008, 5.558, -9.824], [-14.0, 2.73, -8.15], [-10.046, 2.854, -8.009], [-2.012, 2.821, -8.071], [-3.947, 4.491, -8.085], [-5.954, 3.006, -7.884], [-12.036, 4.376, -8.003], [-8.052, 4.399, -7.957], [-15.978, 4.314, -7.863], [-12.006, 0.0, -6.003], [-14.007, 1.308, -6.003], [-8.004, 0.0, -6.003], [-10.005, 1.308, -6.003], [-4.002, 0.0, -6.003], [-6.003, 1.308, -6.003], [0.0, 0.0, -6.003], [-2.001, 1.308, -6.003], [-12.006, 4.406, -4.002], [-14.007, 2.857, -4.002], [-8.004, 4.406, -4.002], [-10.005, 2.857, -4.002], [-4.002, 4.406, -4.002], [-6.003, 2.857, -4.002], [0.0, 4.406, -4.002], [-2.001, 2.857, -4.002], [-12.006, 0.0, -2.001], [-14.007, 1.308, -2.001], [-8.004, 0.0, -2.001], [-10.005, 1.308, -2.001], [-4.002, 0.0, -2.001], [-6.003, 1.308, -2.001], [0.0, 0.0, -2.001], [-2.001, 1.308, -2.001], [-12.006, 4.406, 0.0], [-14.007, 2.857, 0.0], [-8.004, 4.406, 0.0], [-10.005, 2.857, 0.0], [-4.002, 4.406, 0.0], [-6.003, 2.857, 0.0], [0.0, 4.406, 0.0], [-2.001, 2.857, 0.0], [-12.006, 0.0, 2.001], [-14.007, 1.308, 2.001], [-8.004, 0.0, 2.001], [-10.005, 1.308, 2.001], [-4.002, 0.0, 2.001], [-6.003, 1.308, 2.001], [0.0, 0.0, 2.001], [-2.001, 1.308, 2.001], [-12.006, 4.406, 4.002], [-14.007, 2.857, 4.002], [-8.004, 4.406, 4.002], [-10.005, 2.857, 4.002], [-4.002, 4.406, 4.002], [-6.003, 2.857, 4.002], [0.0, 4.406, 4.002], [-2.001, 2.857, 4.002], [-12.006, 0.0, 6.003], [-14.007, 1.308, 6.003], [-8.004, 0.0, 6.003], [-10.005, 1.308, 6.003], [-4.002, 0.0, 6.003], [-6.003, 1.308, 6.003], [0.0, 0.0, 6.003], [-2.001, 1.308, 6.003], [-3.966, 4.328, 7.873], [-8.063, 4.477, 7.967], [-15.96, 4.44, 7.975], [-11.921, 4.266, 8.064], [-6.069, 2.928, 7.956], [-1.918, 2.834, 8.074], [-13.982, 2.768, 8.152], [-9.86, 2.659, 8.201], [-8.38, 0.662, 9.375], [-4.608, 5.31, 9.844], [-16.001, 5.728, 10.001], [-6.136, 1.377, 9.979], [-12.264, 5.339, 10.166], [-14.013, 1.296, 10.308], [-1.688, 1.695, 10.338], [-9.74, 5.508, 11.441], [-0.421, 3.71, 11.621], [-3.941, 1.656, 11.76], [-9.184, 2.574, 12.003], [-13.306, 4.162, 11.98], [-3.499, 4.468, 12.1], [-7.196, 1.198, 12.25], [-6.246, 4.56, 12.396], [-14.148, 2.043, 12.82], [-11.188, 3.426, 12.89], [-8.134, 4.027, 13.76], [-0.977, 2.127, 13.949], [-9.746, 1.228, 14.067], [-5.038, 2.987, 14.101], [-5.349, 5.871, 14.288], [-1.718, 4.811, 14.246], [-13.036, 5.058, 14.24], [-15.416, 0.34, 14.331], [-12.221, 1.724, 14.337], [-15.307, 3.727, 14.596], [-3.044, 1.102, 14.722], [-7.275, 1.896, 14.804], [-10.312, 4.654, 14.853], [-14.249, 1.896, 15.914], [-11.792, 3.303, 16.271], [-6.407, 4.042, 16.295], [-9.052, 2.93, 16.341], [-1.015, 0.665, 16.401], [-8.577, 5.829, 16.316], [-3.773, 5.139, 16.462], [-11.506, 0.458, 16.456], [-3.469, 2.421, 16.696], [-0.777, 3.466, 16.599], [-14.22, 4.771, 16.684], [-6.045, 1.245, 16.9], [-5.045, 3.527, 18.651], [-2.373, 4.458, 18.654], [-7.775, 2.467, 18.74], [-10.276, 1.629, 18.593], [-12.835, 0.468, 18.882], [-15.729, 5.338, 18.742], [-4.385, 0.689, 18.976], [-1.718, 1.693, 18.859], [-7.23, 5.338, 18.894], [-9.954, 4.494, 18.821], [-12.47, 3.36, 18.897], [-15.031, 2.456, 18.614], [-6.162, 1.682, 20.85], [-3.33, 2.731, 20.861], [-8.839, 0.671, 20.974], [-11.458, 5.391, 21.345], [-14.021, 4.47, 20.928], [-0.659, 3.652, 20.873], [-5.452, 4.608, 21.181], [-2.657, 5.658, 21.016], [-8.244, 3.652, 21.2], [-10.819, 2.679, 21.134], [-13.383, 1.772, 21.246], [-0.028, 0.958, 21.06]]}, "structure_relaxed_in_r2scan": {"lattice_angstrom": [[0.0, 5.714, 0.0], [-16.008, 0.0, 0.0], [-4.752, -1.23, 40.182]], "species": ["Ti", "Ti", "Ti", "Ti", "Ti", "Ti", "Ti", "Ti", "Ti", "Ti", "Ti", "Ti", "P", "P", "P", "Ti", "P", "Ti", "Ti", "Ti", "Ti", "Ti", "Ti", "Ti", "Ti", "P", "P", "Ti", "Ti", "P", "Ti", "P", "In", "In", "In", "P", "In", "P", "P", "P", "Ga", "Ga", "P", "Ga", "Ga", "In", "In", "In", "P", "In", "P", "P", "P", "Ga", "P", "Ga", "P", "Ga", "P", "Ga", "P", "P", "In", "P", "In", "P", "In", "P", "In", "Ga", "P", "Ga", "P", "Ga", "P", "Ga", "P", "P", "In", "P", "In", "P", "In", "P", "In", "Ga", "P", "Ga", "P", "Ga", "P", "Ga", "P", "P", "In", "P", "In", "P", "In", "P", "In", "Ga", "P", "Ga", "P", "Ga", "P", "Ga", "P", "P", "P", "P", "P", "In", "In", "In", "In", "Ga", "Ga", "Ga", "P", "Ga", "P", "P", "In", "In", "In", "P", "P", "In", "Ti", "P", "Ti", "Ti", "Ti", "Ti", "Ti", "Ti", "Ti", "Ti", "Ti", "P", "P", "P", "P", "P", "P", "Ti", "Ti", "Ti", "Ti", "Ti", "Ti", "Ti", "Ti", "Ti", "Ti", "Ti", "Ti", "Ti", "Ti", "Ti", "Ti", "Ti", "Ti", "Ti", "Ti", "Ti", "Ti", "Ti", "Ti", "Ti", "Ti", "Ti", "Ti", "Ti", "Ti", "Ti", "Ti", "Ti", "Ti", "Ti", "Ti"], "cartesian_positions_angstrom": [[-10.385, 4.223, -17.213], [-2.595, 0.958, -17.053], [-15.489, 2.394, -17.24], [-12.895, 3.294, -16.807], [-15.074, 5.214, -16.928], [-12.483, 0.469, -16.845], [-5.146, 0.256, -16.576], [-1.703, 3.99, -16.939], [-4.399, 3.156, -16.86], [-9.923, 1.47, -16.833], [-7.893, 5.023, -16.561], [-7.148, 2.078, -16.373], [-6.043, 4.004, -15.182], [-14.201, 1.6, -15.223], [-2.429, 2.512, -15.105], [-0.595, 0.851, -15.219], [-8.837, 0.964, -14.724], [-10.749, 4.976, -14.745], [-13.555, 4.821, -14.6], [-11.703, 2.051, -14.518], [-4.722, 2.063, -14.287], [-16.179, 3.594, -14.566], [-3.237, 4.769, -14.391], [-8.233, 3.309, -14.057], [-6.632, 5.944, -13.86], [-12.129, 0.264, -12.927], [-0.994, 5.44, -13.156], [-14.75, 0.905, -12.827], [-2.248, 1.756, -12.685], [-4.399, 0.143, -12.531], [-9.742, 0.464, -12.33], [-3.984, 3.484, -12.318], [-13.156, 3.373, -12.019], [-10.305, 3.368, -12.069], [-6.442, 2.476, -11.956], [-7.706, 4.771, -11.962], [-0.07, 3.437, -11.585], [-13.984, 1.203, -10.262], [-9.96, 1.383, -10.084], [-1.879, 1.302, -10.157], [-11.935, 5.53, -10.222], [-3.998, 0.225, -10.022], [-6.047, 1.384, -9.764], [-7.951, 5.748, -9.794], [0.01, 5.535, -9.902], [-13.984, 2.751, -8.126], [-10.083, 2.862, -7.979], [-1.995, 2.814, -8.073], [-3.945, 4.463, -8.073], [-5.96, 2.99, -7.878], [-12.038, 4.421, -8.047], [-8.058, 4.368, -7.926], [-15.968, 4.33, -7.891], [-12.006, 0.0, -6.003], [-14.007, 1.308, -6.003], [-8.004, 0.0, -6.003], [-10.005, 1.308, -6.003], [-4.002, 0.0, -6.003], [-6.003, 1.308, -6.003], [0.0, 0.0, -6.003], [-2.001, 1.308, -6.003], [-12.006, 4.406, -4.002], [-14.007, 2.857, -4.002], [-8.004, 4.406, -4.002], [-10.005, 2.857, -4.002], [-4.002, 4.406, -4.002], [-6.003, 2.857, -4.002], [0.0, 4.406, -4.002], [-2.001, 2.857, -4.002], [-12.006, 0.0, -2.001], [-14.007, 1.308, -2.001], [-8.004, 0.0, -2.001], [-10.005, 1.308, -2.001], [-4.002, 0.0, -2.001], [-6.003, 1.308, -2.001], [0.0, 0.0, -2.001], [-2.001, 1.308, -2.001], [-12.006, 4.406, 0.0], [-14.007, 2.857, 0.0], [-8.004, 4.406, 0.0], [-10.005, 2.857, 0.0], [-4.002, 4.406, 0.0], [-6.003, 2.857, 0.0], [0.0, 4.406, 0.0], [-2.001, 2.857, 0.0], [-12.006, 0.0, 2.001], [-14.007, 1.308, 2.001], [-8.004, 0.0, 2.001], [-10.005, 1.308, 2.001], [-4.002, 0.0, 2.001], [-6.003, 1.308, 2.001], [0.0, 0.0, 2.001], [-2.001, 1.308, 2.001], [-12.006, 4.406, 4.002], [-14.007, 2.857, 4.002], [-8.004, 4.406, 4.002], [-10.005, 2.857, 4.002], [-4.002, 4.406, 4.002], [-6.003, 2.857, 4.002], [0.0, 4.406, 4.002], [-2.001, 2.857, 4.002], [-12.006, 0.0, 6.003], [-14.007, 1.308, 6.003], [-8.004, 0.0, 6.003], [-10.005, 1.308, 6.003], [-4.002, 0.0, 6.003], [-6.003, 1.308, 6.003], [0.0, 0.0, 6.003], [-2.001, 1.308, 6.003], [-3.969, 4.37, 7.914], [-8.041, 4.487, 7.969], [-15.955, 4.429, 7.974], [-11.916, 4.257, 8.071], [-6.042, 2.944, 7.913], [-1.935, 2.842, 8.068], [-13.976, 2.754, 8.168], [-9.832, 2.664, 8.186], [-8.338, 0.689, 9.361], [-4.764, 5.207, 9.941], [-16.028, 5.74, 9.997], [-6.12, 1.436, 9.966], [-12.251, 5.283, 10.215], [-13.992, 1.258, 10.338], [-1.688, 1.726, 10.344], [-9.69, 5.494, 11.402], [-0.368, 3.672, 11.599], [-3.966, 1.58, 11.761], [-9.206, 2.634, 11.931], [-13.426, 4.164, 12.001], [-3.388, 4.386, 12.115], [-7.248, 1.138, 12.191], [-6.199, 4.558, 12.304], [-14.138, 2.031, 12.848], [-11.199, 3.542, 12.843], [-8.108, 4.055, 13.708], [-0.952, 2.119, 13.967], [-9.753, 1.265, 13.98], [-5.056, 2.975, 14.049], [-5.367, 5.853, 14.242], [-1.593, 4.783, 14.271], [-13.019, 5.044, 14.296], [-15.372, 0.355, 14.376], [-12.203, 1.781, 14.344], [-15.26, 3.717, 14.612], [-3.025, 1.048, 14.634], [-7.301, 1.868, 14.689], [-10.29, 4.725, 14.827], [-14.228, 1.904, 15.955], [-11.736, 3.36, 16.284], [-6.403, 4.036, 16.202], [-8.989, 2.992, 16.278], [-0.975, 0.629, 16.462], [-8.531, 5.891, 16.264], [-3.819, 5.157, 16.43], [-11.516, 0.497, 16.456], [-3.418, 2.433, 16.566], [-0.702, 3.443, 16.636], [-14.186, 4.796, 16.708], [-6.024, 1.236, 16.818], [-5.013, 3.556, 18.619], [-2.375, 4.463, 18.565], [-7.776, 2.33, 18.647], [-10.274, 1.754, 18.48], [-12.738, 0.561, 18.87], [-15.725, 5.238, 18.738], [-4.42, 0.745, 18.93], [-1.749, 1.676, 18.864], [-7.212, 5.234, 18.822], [-9.964, 4.624, 18.835], [-12.483, 3.446, 18.865], [-15.052, 2.306, 18.682], [-6.103, 1.898, 20.686], [-3.388, 2.846, 20.806], [-8.7, 0.744, 20.881], [-11.448, 5.44, 21.24], [-14.02, 4.583, 20.86], [-0.707, 3.653, 20.807], [-5.516, 4.803, 21.177], [-2.728, 5.695, 21.002], [-8.317, 3.67, 21.051], [-10.877, 2.608, 21.05], [-13.45, 1.777, 21.251], [-0.102, 0.851, 21.126]]}}, {"contact_face": "(10-10)", "contact_strains_percent": [-1.2, -5.6], "area_angstrom2": 114.3, "formula": "Ga31In31P69Ti101", "electron_barrier_eV": 0.78, "hole_barrier_eV": 0.95, "interface_energy_J_per_m2": null, "rough_electron_barriers_at_the_semiconductors_upper_and_lower_faces_from_the_field_in_its_middle_eV": [0.7, 0.87], "depth_of_the_deepest_atom_whose_bonding_differs_from_the_bulks_angstrom": 3.8, "k_mesh": [4, 2, 1], "largest_force_eV_per_angstrom": 0.09, "relaxation_settled": true, "thickest_mixed_layer_angstrom": 4.5, "contact_atoms": 101, "contact_atoms_over_3.6_angstrom_from_the_semiconductors": 43, "structure_from_the_learned_potential": {"lattice_angstrom": [[-8.004, 5.714, 0.0], [-4.002, -11.427, 0.0], [-2.38, -5.056, 40.009]], "species": ["Ti", "Ti", "Ti", "Ti", "Ti", "Ti", "Ti", "Ti", "Ti", "P", "Ti", "Ti", "Ti", "Ti", "Ti", "Ti", "Ti", "Ti", "P", "Ti", "Ti", "Ti", "Ti", "Ti", "Ti", "Ti", "P", "P", "P", "P", "P", "Ti", "P", "Ti", "Ti", "P", "Ga", "Ti", "Ga", "Ga", "P", "Ga", "In", "Ga", "In", "In", "In", "In", "In", "P", "P", "P", "P", "P", "Ga", "P", "Ga", "P", "Ga", "P", "Ga", "P", "Ga", "P", "P", "In", "P", "In", "P", "In", "P", "In", "P", "In", "Ga", "P", "Ga", "P", "Ga", "P", "Ga", "P", "Ga", "P", "P", "In", "P", "In", "P", "In", "P", "In", "P", "In", "Ga", "P", "Ga", "P", "Ga", "P", "Ga", "P", "Ga", "P", "P", "In", "P", "In", "P", "In", "P", "In", "P", "In", "Ga", "P", "Ga", "P", "Ga", "P", "Ga", "P", "Ga", "P", "P", "P", "P", "In", "P", "P", "In", "In", "In", "In", "Ga", "Ga", "Ga", "P", "P", "P", "P", "Ga", "Ga", "P", "In", "Ti", "Ti", "P", "P", "Ti", "In", "In", "In", "In", "Ti", "Ti", "Ti", "Ga", "P", "Ti", "Ti", "P", "Ti", "Ti", "P", "Ti", "P", "Ti", "Ti", "Ti", "Ti", "Ti", "P", "Ti", "Ti", "P", "Ti", "Ti", "P", "Ti", "Ti", "Ti", "Ti", "Ti", "Ti", "Ti", "Ti", "Ti", "Ti", "Ti", "Ti", "Ti", "Ti", "Ti", "Ti", "Ti", "Ti", "Ti", "Ti", "Ti", "Ti", "Ti", "Ti", "Ti", "Ti", "Ti", "Ti", "Ti", "Ti", "Ti", "Ti", "Ti", "Ti", "Ti", "Ti", "Ti", "Ti", "Ti", "Ti", "Ti", "Ti", "Ti", "Ti", "Ti", "Ti", "Ti", "Ti", "Ti", "Ti", "Ti", "Ti", "Ti"], "cartesian_positions_angstrom": [[-4.138, -8.592, -15.433], [-1.106, -4.085, -15.522], [-4.966, 3.793, -15.149], [-5.205, -6.03, -15.363], [-6.164, -3.412, -14.922], [-7.841, -0.911, -15.201], [-2.364, -1.536, -15.287], [-10.373, -5.032, -15.387], [-3.791, 1.086, -15.135], [-8.613, -3.362, -14.463], [-7.58, 3.429, -14.124], [-3.42, -4.173, -14.249], [-2.386, -7.174, -14.179], [-6.411, -8.234, -13.926], [-4.548, -1.74, -13.414], [-6.324, 0.672, -13.395], [-0.668, 0.407, -13.587], [-7.656, -5.485, -13.228], [-10.13, -6.239, -13.287], [-1.752, -2.176, -12.559], [-3.672, 0.611, -12.372], [-7.946, -1.976, -12.444], [-5.016, 3.211, -12.321], [-10.179, -3.946, -12.479], [-4.65, -6.04, -12.524], [-9.335, 0.559, -12.526], [-7.517, 2.388, -11.915], [-6.62, -7.432, -11.645], [-5.802, -0.939, -11.422], [-2.643, -7.331, -11.748], [-3.477, -3.738, -11.859], [-5.792, -3.469, -11.297], [-8.067, -4.12, -11.17], [-7.332, 4.826, -11.18], [-4.613, -9.02, -11.413], [-1.674, -0.089, -11.291], [-5.315, 1.295, -10.392], [-3.613, -1.598, -10.412], [-8.675, -6.359, -10.244], [-8.416, -0.426, -10.205], [-10.67, -4.431, -10.094], [-1.52, -3.748, -10.253], [-4.961, -5.589, -9.695], [-0.8, 0.562, -9.188], [-5.986, -8.673, -8.113], [-5.915, -3.0, -8.237], [-5.959, 2.674, -8.173], [-2.041, -2.784, -7.888], [-9.969, -2.924, -8.077], [-7.983, -7.069, -8.026], [-3.998, -7.066, -7.904], [-4.022, -1.204, -8.017], [-7.96, -1.356, -8.073], [-7.992, 4.405, -7.964], [-8.004, -5.714, -6.003], [-6.003, 1.308, -6.003], [-8.004, 0.0, -6.003], [-10.005, -4.406, -6.003], [-4.002, -5.714, -6.003], [-2.001, 1.308, -6.003], [-4.002, 0.0, -6.003], [-6.003, -4.406, -6.003], [0.0, 0.0, -6.003], [-2.001, -4.406, -6.003], [-8.004, -7.021, -4.002], [-6.003, 2.857, -4.002], [-8.004, -1.308, -4.002], [-10.005, -2.857, -4.002], [-4.002, -7.021, -4.002], [-6.003, -8.57, -4.002], [-4.002, -1.308, -4.002], [-6.003, -2.857, -4.002], [-8.004, 4.406, -4.002], [-2.001, -2.857, -4.002], [-8.004, -5.714, -2.001], [-6.003, 1.308, -2.001], [-8.004, 0.0, -2.001], [-10.005, -4.406, -2.001], [-4.002, -5.714, -2.001], [-2.001, 1.308, -2.001], [-4.002, 0.0, -2.001], [-6.003, -4.406, -2.001], [0.0, 0.0, -2.001], [-2.001, -4.406, -2.001], [-8.004, -7.021, 0.0], [-6.003, 2.857, 0.0], [-8.004, -1.308, 0.0], [-10.005, -2.857, 0.0], [-4.002, -7.021, 0.0], [-6.003, -8.57, 0.0], [-4.002, -1.308, 0.0], [-6.003, -2.857, 0.0], [-8.004, 4.406, 0.0], [-2.001, -2.857, 0.0], [-8.004, -5.714, 2.001], [-6.003, 1.308, 2.001], [-8.004, 0.0, 2.001], [-10.005, -4.406, 2.001], [-4.002, -5.714, 2.001], [-2.001, 1.308, 2.001], [-4.002, 0.0, 2.001], [-6.003, -4.406, 2.001], [0.0, 0.0, 2.001], [-2.001, -4.406, 2.001], [-8.004, -7.021, 4.002], [-6.003, 2.857, 4.002], [-8.004, -1.308, 4.002], [-10.005, -2.857, 4.002], [-4.002, -7.021, 4.002], [-6.003, -8.57, 4.002], [-4.002, -1.308, 4.002], [-6.003, -2.857, 4.002], [-8.004, 4.406, 4.002], [-2.001, -2.857, 4.002], [-8.004, -5.714, 6.003], [-6.003, 1.308, 6.003], [-8.004, 0.0, 6.003], [-10.005, -4.406, 6.003], [-4.002, -5.714, 6.003], [-2.001, 1.308, 6.003], [-4.002, 0.0, 6.003], [-6.003, -4.406, 6.003], [0.0, 0.0, 6.003], [-2.001, -4.406, 6.003], [-4.022, -7.09, 7.868], [-7.981, -1.407, 7.873], [-8.023, -7.125, 7.898], [-1.963, -2.78, 7.936], [-3.982, -1.292, 8.091], [-8.031, 4.551, 8.118], [-10.019, -2.885, 8.021], [-6.084, 2.866, 8.044], [-5.943, -2.901, 8.041], [-6.023, -8.661, 8.135], [-4.0, -5.615, 9.661], [-7.816, -0.13, 9.796], [-8.096, -5.844, 9.826], [-5.828, 1.108, 9.93], [-6.09, -4.547, 9.971], [-2.204, -4.156, 10.039], [-9.979, -4.428, 10.063], [-0.1, 0.14, 10.233], [-3.968, -0.771, 10.473], [-5.867, -9.515, 10.659], [-4.191, -7.374, 11.556], [-9.657, -0.197, 11.611], [-4.265, 1.786, 11.631], [-8.474, -7.225, 11.758], [-7.287, -1.414, 11.952], [-2.895, -3.026, 12.152], [-9.27, -3.088, 12.144], [-8.078, 4.045, 12.228], [-5.839, -3.646, 12.358], [-7.052, 1.286, 12.334], [-2.219, 0.313, 12.735], [-6.316, -8.285, 13.074], [-4.784, -0.931, 13.167], [-7.528, -5.79, 13.314], [-2.721, -5.213, 13.574], [-10.229, -5.385, 13.519], [-5.666, 3.41, 13.914], [-4.34, -9.885, 13.854], [-3.079, -7.798, 14.053], [-8.405, -0.815, 14.182], [-4.002, 1.503, 14.185], [-8.924, 2.062, 14.227], [-2.46, -1.655, 14.203], [-5.091, -5.853, 14.24], [-4.032, -3.344, 14.804], [-6.257, 0.672, 15.14], [-0.348, -0.649, 15.028], [-8.312, -3.852, 15.012], [-5.896, -1.856, 15.322], [-5.917, -9.5, 15.641], [-7.209, -6.878, 15.667], [-7.203, 3.007, 15.817], [-2.565, -5.462, 15.953], [-3.662, -0.292, 15.907], [-9.786, -2.103, 16.089], [-11.199, -4.1, 16.185], [-9.798, -6.27, 16.322], [-4.742, 2.462, 16.594], [-1.916, -2.425, 16.617], [-5.936, -4.365, 16.646], [-4.532, -7.149, 16.623], [-8.318, 1.117, 16.908], [-7.614, -1.459, 16.937], [-3.529, -4.298, 18.242], [-6.247, -8.66, 18.202], [-10.203, -1.166, 18.381], [-0.869, 0.125, 17.863], [-8.811, -3.727, 17.914], [-4.919, -1.918, 17.866], [-7.415, 3.408, 18.248], [-7.563, -6.207, 18.279], [-6.099, 0.697, 18.273], [-4.912, -6.432, 19.311], [-3.509, 0.426, 18.77], [-3.571, -9.103, 19.203], [-2.229, -2.029, 19.324], [-10.186, -5.78, 19.257], [-6.244, -3.934, 19.34], [-8.889, 1.101, 19.442], [-4.832, 2.966, 19.429], [-7.482, -1.408, 19.568], [-2.866, -5.548, 20.903], [-5.696, -10.041, 20.65], [-9.538, -2.397, 20.829], [-8.181, 4.677, 20.721], [-8.198, -4.888, 20.894], [-4.271, -2.997, 20.813], [-6.889, 2.131, 20.904], [-6.874, -7.41, 20.874], [-5.363, -0.426, 20.73], [-4.201, -7.793, 21.788], [-2.855, -0.812, 21.872], [-10.809, -4.576, 22.016], [-1.603, -3.302, 21.92], [-9.451, -7.097, 22.044], [-5.566, -5.24, 22.124], [-8.006, -0.094, 22.148], [-4.277, 1.757, 22.025], [-6.974, -2.708, 22.044], [-10.162, -1.151, 23.318], [-0.944, 0.209, 23.321], [-8.844, -3.597, 23.808], [-7.635, 3.532, 23.241], [-7.523, -6.146, 23.785], [-3.546, -4.313, 23.588], [-6.157, 1.082, 23.836], [-6.205, -8.69, 23.275], [-4.985, -1.709, 23.31]]}, "structure_relaxed_in_r2scan": {"lattice_angstrom": [[-8.004, 5.714, 0.0], [-4.002, -11.427, 0.0], [-2.304, -5.059, 39.965]], "species": ["Ti", "Ti", "Ti", "Ti", "Ti", "Ti", "Ti", "Ti", "Ti", "P", "Ti", "Ti", "Ti", "Ti", "Ti", "Ti", "Ti", "Ti", "P", "Ti", "Ti", "Ti", "Ti", "Ti", "Ti", "Ti", "P", "P", "P", "P", "P", "Ti", "P", "Ti", "Ti", "P", "Ga", "Ti", "Ga", "Ga", "P", "Ga", "In", "Ga", "In", "In", "In", "In", "In", "P", "P", "P", "P", "P", "Ga", "P", "Ga", "P", "Ga", "P", "Ga", "P", "Ga", "P", "P", "In", "P", "In", "P", "In", "P", "In", "P", "In", "Ga", "P", "Ga", "P", "Ga", "P", "Ga", "P", "Ga", "P", "P", "In", "P", "In", "P", "In", "P", "In", "P", "In", "Ga", "P", "Ga", "P", "Ga", "P", "Ga", "P", "Ga", "P", "P", "In", "P", "In", "P", "In", "P", "In", "P", "In", "Ga", "P", "Ga", "P", "Ga", "P", "Ga", "P", "Ga", "P", "P", "P", "P", "In", "P", "P", "In", "In", "In", "In", "Ga", "Ga", "Ga", "P", "P", "P", "P", "Ga", "Ga", "P", "In", "Ti", "Ti", "P", "P", "Ti", "In", "In", "In", "In", "Ti", "Ti", "Ti", "Ga", "P", "Ti", "Ti", "P", "Ti", "Ti", "P", "Ti", "P", "Ti", "Ti", "Ti", "Ti", "Ti", "P", "Ti", "Ti", "P", "Ti", "Ti", "P", "Ti", "Ti", "Ti", "Ti", "Ti", "Ti", "Ti", "Ti", "Ti", "Ti", "Ti", "Ti", "Ti", "Ti", "Ti", "Ti", "Ti", "Ti", "Ti", "Ti", "Ti", "Ti", "Ti", "Ti", "Ti", "Ti", "Ti", "Ti", "Ti", "Ti", "Ti", "Ti", "Ti", "Ti", "Ti", "Ti", "Ti", "Ti", "Ti", "Ti", "Ti", "Ti", "Ti", "Ti", "Ti", "Ti", "Ti", "Ti", "Ti", "Ti", "Ti", "Ti", "Ti"], "cartesian_positions_angstrom": [[-4.188, -8.554, -15.531], [-1.217, -3.997, -15.61], [-5.022, 3.833, -15.17], [-5.3, -5.984, -15.354], [-6.295, -3.332, -15.084], [-7.975, -0.854, -15.215], [-2.448, -1.498, -15.182], [-10.486, -5.045, -15.415], [-3.97, 1.267, -15.152], [-8.725, -3.366, -14.463], [-7.668, 3.387, -14.144], [-3.427, -4.269, -14.184], [-2.504, -7.192, -14.157], [-6.441, -8.299, -13.904], [-4.656, -1.934, -13.378], [-6.363, 0.678, -13.481], [-0.724, 0.402, -13.59], [-7.744, -5.526, -13.326], [-10.205, -6.282, -13.292], [-1.816, -2.225, -12.608], [-3.689, 0.468, -12.484], [-8.003, -2.01, -12.456], [-5.027, 3.115, -12.349], [-10.26, -3.981, -12.48], [-4.719, -6.027, -12.487], [-9.406, 0.476, -12.445], [-7.568, 2.365, -11.921], [-6.664, -7.448, -11.658], [-5.856, -0.99, -11.459], [-2.745, -7.368, -11.741], [-3.474, -3.803, -11.776], [-5.819, -3.474, -11.235], [-8.096, -4.186, -11.221], [-7.35, 4.782, -11.147], [-4.646, -9.044, -11.348], [-1.716, -0.17, -11.302], [-5.171, 1.142, -10.396], [-3.679, -1.651, -10.373], [-8.674, -6.485, -10.261], [-8.321, -0.447, -10.178], [-10.636, -4.498, -10.089], [-1.522, -3.821, -10.219], [-5.002, -5.625, -9.659], [-0.826, 0.548, -9.218], [-5.982, -8.688, -8.12], [-5.877, -2.983, -8.252], [-5.934, 2.598, -8.245], [-2.019, -2.772, -7.904], [-9.973, -2.947, -8.09], [-7.988, -7.085, -8.019], [-3.988, -7.086, -7.882], [-4.001, -1.17, -8.01], [-7.952, -1.395, -8.04], [-7.972, 4.416, -7.977], [-8.004, -5.714, -6.003], [-6.003, 1.308, -6.003], [-8.004, 0.0, -6.003], [-10.005, -4.406, -6.003], [-4.002, -5.714, -6.003], [-2.001, 1.308, -6.003], [-4.002, 0.0, -6.003], [-6.003, -4.406, -6.003], [0.0, 0.0, -6.003], [-2.001, -4.406, -6.003], [-8.004, -7.021, -4.002], [-6.003, 2.857, -4.002], [-8.004, -1.308, -4.002], [-10.005, -2.857, -4.002], [-4.002, -7.021, -4.002], [-6.003, -8.57, -4.002], [-4.002, -1.308, -4.002], [-6.003, -2.857, -4.002], [-8.004, 4.406, -4.002], [-2.001, -2.857, -4.002], [-8.004, -5.714, -2.001], [-6.003, 1.308, -2.001], [-8.004, 0.0, -2.001], [-10.005, -4.406, -2.001], [-4.002, -5.714, -2.001], [-2.001, 1.308, -2.001], [-4.002, 0.0, -2.001], [-6.003, -4.406, -2.001], [0.0, 0.0, -2.001], [-2.001, -4.406, -2.001], [-8.004, -7.021, 0.0], [-6.003, 2.857, 0.0], [-8.004, -1.308, 0.0], [-10.005, -2.857, 0.0], [-4.002, -7.021, 0.0], [-6.003, -8.57, 0.0], [-4.002, -1.308, 0.0], [-6.003, -2.857, 0.0], [-8.004, 4.406, 0.0], [-2.001, -2.857, 0.0], [-8.004, -5.714, 2.001], [-6.003, 1.308, 2.001], [-8.004, 0.0, 2.001], [-10.005, -4.406, 2.001], [-4.002, -5.714, 2.001], [-2.001, 1.308, 2.001], [-4.002, 0.0, 2.001], [-6.003, -4.406, 2.001], [0.0, 0.0, 2.001], [-2.001, -4.406, 2.001], [-8.004, -7.021, 4.002], [-6.003, 2.857, 4.002], [-8.004, -1.308, 4.002], [-10.005, -2.857, 4.002], [-4.002, -7.021, 4.002], [-6.003, -8.57, 4.002], [-4.002, -1.308, 4.002], [-6.003, -2.857, 4.002], [-8.004, 4.406, 4.002], [-2.001, -2.857, 4.002], [-8.004, -5.714, 6.003], [-6.003, 1.308, 6.003], [-8.004, 0.0, 6.003], [-10.005, -4.406, 6.003], [-4.002, -5.714, 6.003], [-2.001, 1.308, 6.003], [-4.002, 0.0, 6.003], [-6.003, -4.406, 6.003], [0.0, 0.0, 6.003], [-2.001, -4.406, 6.003], [-4.006, -7.099, 7.861], [-7.974, -1.407, 7.877], [-8.018, -7.114, 7.911], [-1.954, -2.784, 7.943], [-3.973, -1.287, 8.082], [-8.024, 4.558, 8.114], [-10.007, -2.906, 8.048], [-6.081, 2.882, 8.032], [-5.931, -2.901, 8.041], [-6.015, -8.654, 8.125], [-3.998, -5.632, 9.663], [-7.769, -0.135, 9.798], [-8.087, -5.834, 9.855], [-5.817, 1.143, 9.945], [-6.075, -4.546, 9.969], [-2.212, -4.161, 10.032], [-9.966, -4.423, 10.115], [-0.104, 0.139, 10.254], [-3.948, -0.747, 10.465], [-5.829, -9.462, 10.653], [-4.13, -7.408, 11.531], [-9.606, -0.23, 11.599], [-4.218, 1.824, 11.613], [-8.494, -7.203, 11.819], [-7.237, -1.438, 11.979], [-2.824, -3.056, 12.154], [-9.236, -3.098, 12.219], [-8.058, 4.017, 12.251], [-5.711, -3.656, 12.342], [-6.955, 1.247, 12.409], [-2.229, 0.328, 12.706], [-6.293, -8.266, 13.072], [-4.741, -0.951, 13.163], [-7.491, -5.685, 13.283], [-2.694, -5.251, 13.564], [-10.198, -5.414, 13.498], [-5.651, 3.416, 13.971], [-4.317, -9.924, 13.821], [-3.086, -7.821, 14.049], [-8.368, -0.849, 14.189], [-3.989, 1.48, 14.182], [-8.871, 2.026, 14.228], [-2.417, -1.647, 14.184], [-5.126, -5.879, 14.264], [-3.985, -3.359, 14.749], [-6.226, 0.596, 15.202], [-0.347, -0.651, 15.085], [-8.433, -3.969, 15.114], [-5.827, -1.886, 15.34], [-5.913, -9.458, 15.6], [-7.284, -6.815, 15.672], [-7.183, 2.944, 15.842], [-2.671, -5.5, 15.959], [-3.546, -0.28, 15.943], [-9.781, -2.094, 16.08], [-11.229, -4.077, 16.204], [-9.852, -6.312, 16.434], [-4.727, 2.442, 16.596], [-1.881, -2.452, 16.625], [-5.89, -4.334, 16.585], [-4.61, -7.16, 16.601], [-8.378, 1.015, 16.816], [-7.59, -1.565, 16.945], [-3.544, -4.243, 18.266], [-6.237, -8.629, 18.188], [-10.248, -1.201, 18.368], [-0.853, 0.098, 17.844], [-8.882, -3.736, 17.932], [-4.885, -1.843, 17.847], [-7.498, 3.412, 18.258], [-7.579, -6.14, 18.291], [-6.174, 0.759, 18.315], [-4.943, -6.413, 19.252], [-3.511, 0.514, 18.816], [-3.606, -9.083, 19.219], [-2.333, -2.011, 19.261], [-10.186, -5.794, 19.331], [-6.294, -3.854, 19.251], [-8.937, 1.119, 19.351], [-4.878, 3.032, 19.32], [-7.55, -1.4, 19.56], [-2.891, -5.547, 20.882], [-5.626, -9.999, 20.72], [-9.584, -2.406, 20.882], [-8.224, 4.682, 20.705], [-8.22, -4.834, 20.973], [-4.305, -2.996, 20.834], [-6.892, 2.209, 20.867], [-6.911, -7.422, 20.888], [-5.388, -0.434, 20.685], [-4.25, -7.763, 21.769], [-2.865, -0.786, 21.737], [-10.863, -4.611, 21.95], [-1.621, -3.289, 21.814], [-9.36, -7.074, 22.202], [-5.588, -5.238, 21.964], [-8.022, -0.04, 22.05], [-4.268, 1.728, 21.871], [-6.94, -2.618, 22.012], [-10.228, -1.073, 23.293], [-1.0, 0.215, 23.315], [-8.893, -3.56, 23.665], [-7.662, 3.544, 23.184], [-7.499, -5.99, 23.916], [-3.665, -4.287, 23.558], [-6.172, 1.102, 23.732], [-6.288, -8.638, 23.33], [-4.942, -1.639, 23.313]]}}], "notes_on_the_results": {"why_null": "Values of interface_energy_J_per_m2 and interface_energy_with_no_reservoir_J_per_m2 that aren't known to be sound are left out.", "notes": ["in cells 1, 2, 3 and 4 the two interfaces together are rich in the semiconductor's anions, as the search could choose among a face's endings and add atoms; a real contact with fewer to draw on could have another barrier", "in all of its cells the two crystals have mixed, so the interface isn't abrupt: the barrier there is that of the mixed layer found, and not of the contact's own crystal and face, and the interface energy includes the heat of that reaction, as far as this thin cell and short search let it go", "the search could add or remove atoms at the chemical potentials given, as if from a reservoir"]}, "run_times": ["structure search with the learned potential PET-MAD, 7 runs (179 to 246 atoms): 632 to 1,241 s each on 16 vCPUs (AMD EPYC, Intel Xeon).", "r²SCAN relaxation in our DFT code, 2 runs (230 to 232 atoms): 234 to 420 s each on 60 vCPUs (AMD EPYC).", "r²SCAN single point in our DFT code (230 atoms): 577 s on 60 vCPUs (AMD EPYC).", "r²SCAN relaxation in our DFT code, 2 runs (179 to 183 atoms): 295 to 950 s each on 16 vCPUs (Intel Xeon).", "r²SCAN single point in our DFT code (179 atoms): 187 s on 16 vCPUs (AMD EPYC).", "r²SCAN single point in our DFT code, 2 runs (183 to 232 atoms): 158 to 352 s each on 60 vCPUs (AMD EPYC)."]}